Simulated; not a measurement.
{"formula": "LuRe2", "space_group": "P6_3/mmc", "property": "shifts of the vibrations at Γ with pressure", "method": {"name": "harmonic modes at Γ, from force constants by perturbation theory in r²SCAN, in cells with 2% less and more volume, with the shape and atoms relaxed", "program": "The DFT code, with our own scripts for the modes and their slopes", "known_error": "In our only test on a metal, Sb, the slope was nearly twice the measured one, while in 14 insulators without moments, half of 62 measured slopes, all under 10 cm⁻¹ per GPa, were met within 0.4."}, "notes": ["A Grüneisen parameter is −d ln ν/d ln V, and a slope is that times the frequency over the bulk modulus, both at zero pressure and 0 K.", "In our tests, two codes' Grüneisen parameters differed by up to 0.15 for lines above 170 cm⁻¹, and mostly by up to 0.4 for those from 90 to 150, and none under 90 was compared. For a line near 90 cm⁻¹ that pressure softens fast, they were −5.9 and −4.4.", "In our tests on 20 non-magnetic metals in r²SCAN, 1.5 times the k-points along each axis changed the highest line's Grüneisen parameter by 3% or less in 18, and by 10 and 14% in the other two.", "The k-points can move a metal's low modes far: in our tests a denser mesh raised one by half in one metal, and made a large imaginary one real in another.", "The values leave out spin–orbit coupling."], "caution": "Some of these results are doubtful; see the notes after them.", "structure": {"cell": {"a": 5.34, "c": 8.701}, "sites": [["Lu", "4f", "1/3", "2/3", 0.0621], ["Re", "2a", 0, 0, 0], ["Re", "6h", 0.8288, 0.6576, 0.25]], "relaxed_in": "r²SCAN", "starting_structure": "a calculated one from the Materials Project"}, "values": {"highest_mode_slope_cm-1_per_GPa": 2.6, "highest_mode_gruneisen_parameter": 2.57, "least_gruneisen_parameter_of_modes_from_50_cm-1": 0.1, "modes": [{"frequency_cm-1": 76, "symmetry": "E2u", "allowed_in": "neither Raman nor infrared", "gruneisen_parameter": 1.5, "slope_cm-1_per_GPa": 0.5, "kinetic_energy_and_motion": "Lu 74%, Re 26%"}, {"frequency_cm-1": 83, "symmetry": "E2g", "allowed_in": "Raman", "gruneisen_parameter": 1.2, "slope_cm-1_per_GPa": 0.5, "kinetic_energy_and_motion": "Re 91%"}, {"frequency_cm-1": 88, "symmetry": "B2u", "allowed_in": "neither Raman nor infrared", "gruneisen_parameter": 5.9, "slope_cm-1_per_GPa": 2.3, "kinetic_energy_and_motion": "Re 92%"}, {"frequency_cm-1": 115, "symmetry": "E1u", "allowed_in": "infrared", "gruneisen_parameter": 2.3, "slope_cm-1_per_GPa": 1.1, "kinetic_energy_and_motion": "Re 52%, Lu 48%"}, {"frequency_cm-1": 118, "symmetry": "B1g", "allowed_in": "neither Raman nor infrared", "gruneisen_parameter": 1.5, "slope_cm-1_per_GPa": 0.8, "kinetic_energy_and_motion": "Lu 95%"}, {"frequency_cm-1": 125, "symmetry": "A2u", "allowed_in": "infrared", "gruneisen_parameter": 1.9, "slope_cm-1_per_GPa": 1.1, "kinetic_energy_and_motion": "Lu 62%, Re 38%"}, {"frequency_cm-1": 126, "symmetry": "E2g", "allowed_in": "Raman", "gruneisen_parameter": 2.1, "slope_cm-1_per_GPa": 1.2, "kinetic_energy_and_motion": "Lu 53%, Re 47%"}, {"frequency_cm-1": 127, "symmetry": "E1g", "allowed_in": "Raman", "gruneisen_parameter": 1.4, "slope_cm-1_per_GPa": 0.8, "kinetic_energy_and_motion": "Re 91%"}, {"frequency_cm-1": 139, "symmetry": "A1g", "allowed_in": "Raman", "gruneisen_parameter": 1.3, "slope_cm-1_per_GPa": 0.8, "kinetic_energy_and_motion": "Lu 99%"}, {"frequency_cm-1": 139, "symmetry": "B2u", "allowed_in": "neither Raman nor infrared", "gruneisen_parameter": 1.6, "slope_cm-1_per_GPa": 1.0, "kinetic_energy_and_motion": "Lu 91%"}, {"frequency_cm-1": 140, "symmetry": "E1g", "allowed_in": "Raman", "gruneisen_parameter": 1.5, "slope_cm-1_per_GPa": 0.9, "kinetic_energy_and_motion": "Lu 91%"}, {"frequency_cm-1": 142, "symmetry": "E2u", "allowed_in": "neither Raman nor infrared", "gruneisen_parameter": 0.5, "slope_cm-1_per_GPa": 0.3, "kinetic_energy_and_motion": "Re 87%"}, {"frequency_cm-1": 144, "symmetry": "B1g", "allowed_in": "neither Raman nor infrared", "gruneisen_parameter": 1.9, "slope_cm-1_per_GPa": 1.2, "kinetic_energy_and_motion": "Re 95%"}, {"frequency_cm-1": 144, "symmetry": "B1u", "allowed_in": "neither Raman nor infrared", "gruneisen_parameter": 0.1, "slope_cm-1_per_GPa": 0.1, "kinetic_energy_and_motion": "Re 100%"}, {"frequency_cm-1": 151, "symmetry": "A2g", "allowed_in": "neither Raman nor infrared", "gruneisen_parameter": 0.3, "slope_cm-1_per_GPa": 0.2, "kinetic_energy_and_motion": "Re 100%"}, {"frequency_cm-1": 152, "symmetry": "E1u", "allowed_in": "infrared", "gruneisen_parameter": 1.4, "slope_cm-1_per_GPa": 1.0, "kinetic_energy_and_motion": "Re 100%"}, {"frequency_cm-1": 161, "symmetry": "E2u", "allowed_in": "neither Raman nor infrared", "gruneisen_parameter": 2.2, "slope_cm-1_per_GPa": 1.6, "kinetic_energy_and_motion": "Re 87%"}, {"frequency_cm-1": 165, "symmetry": "E2g", "allowed_in": "Raman", "gruneisen_parameter": 2.3, "slope_cm-1_per_GPa": 1.6, "kinetic_energy_and_motion": "Re 62%, Lu 38%"}, {"frequency_cm-1": 166, "symmetry": "E1u", "allowed_in": "infrared", "gruneisen_parameter": 2.3, "slope_cm-1_per_GPa": 1.7, "kinetic_energy_and_motion": "Re 80%, Lu 20%"}, {"frequency_cm-1": 183, "symmetry": "A2u", "allowed_in": "infrared", "gruneisen_parameter": 2.81, "slope_cm-1_per_GPa": 2.3, "kinetic_energy_and_motion": "Re 94%"}, {"frequency_cm-1": 222, "symmetry": "A1g", "allowed_in": "Raman", "gruneisen_parameter": 2.54, "slope_cm-1_per_GPa": 2.5, "kinetic_energy_and_motion": "Re 99%"}, {"frequency_cm-1": 234, "symmetry": "B2u", "allowed_in": "neither Raman nor infrared", "gruneisen_parameter": 2.57, "slope_cm-1_per_GPa": 2.6, "kinetic_energy_and_motion": "Re 99%"}], "bulk_modulus_GPa": 228, "percent_change_of_axes_for_1_percent_of_volume": {"a": 0.33, "c": 0.34}}, "ground_state": {"method": "r²SCAN", "program": "dft", "energy_above_hull_meV_per_atom": 0, "magnetic_order": "none"}, "notes_on_the_results": {"notes": ["If it's really a metal, free electrons largely hide the infrared lines.", "A separate calculation of its harmonic spectrum, by frozen waves, found no imaginary mode at its own wavevectors."]}, "run_times": {"this_property": ["r²SCAN relaxation in a fixed cell, 5 runs (12 atoms, 486 k-points): from 11 s (1 step) to 25 s (3 steps) on 16 vCPUs, summing to 88 s.", "r²SCAN DFPT Γ-point phonons with their ground state, 3 runs (12 atoms, 486 k-points): 19 to 38 min each on 16 vCPUs, summing to 96 min.", "Together these used 26 vCPU-hours."]}}